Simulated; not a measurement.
{"material": "amorphous SiO₂/largely crystalline HfO₂ with an oxide layer of 75% Pb and 25% Cs", "family": "dipole layers between amorphous silica and largely crystalline hafnia", "design": {"dopant": "Cs", "codopant": "Pb", "share": 75}, "added_cations_1e14_per_cm2": {"Cs": 1.81, "Pb": 5.44}, "method": "Learned potentials made this structure. NEP89 quenched the two films, and PET-MAD relaxed them, and then, with every mass set to 25 u, melted the middle of the stack at 5000 K, held it at 3200 K for 4.5 ps, cooled it to 1400 K in 9 ps and then to 100 K, and relaxed it. r²SCAN at 500 eV (PAW, Γ point, dipole correction) then relaxed it for up to 12 steps, towards 0.12 eV/Å. Atoms tagged 0 stayed where the potentials put them, and those tagged 2 moved as one body. The undoped stacks' and crystalline oxides' values were calculated beforehand in the DFT code, with the same PAW files. A threshold shift is the vacuum step of a blank, which is the same stack with a layer of HfO₂, less this stack's.", "check_against_measurements": "This method missed its check: for six elements, differences between mean shifts were 0.32 V off, where 0.25 was allowed and predicting no change gives 0.44. That supports a large change's direction, and not its size. The other quantities are unchecked. No measured shift was compared for Cs. No measured shift was compared for Pb.", "limits": "There is no silicon channel, gate metal or fixed charge, and the layer was put at the interface by hand. The potentials have no explicit long-range electrostatics. PET-MAD's energies favour large dipoles more than r²SCAN's do, so it probably exaggerates differences between layers. The slab's free faces can set its gap. The melt's height is fixed by an assumed volume for each oxide, which the added thickness mostly repeats.", "note": "This is one small glass. Its step scatters from glass to glass by 0.6 to 1.2 V, depending on the layer, so only the mean of many is a prediction. A state's shares are as the DFT code divides it among the atoms, and another division would give other shares.", "zero_of_the_shifts": "The blank only adds HfO₂ to HfO₂, which should shift nothing, yet its vacuum step lies 0.26 ± 0.05 V from that of the stack with no layer, for an unknown cause. So the zero of these shifts is unsure by about that much, and those from the blank were mostly more negative than the measured ones.", "threshold_shift_of_all_cells_V": {"mean": -1.32, "standard_error": 0.08, "cells": 127, "mean_from_the_stack_with_no_layer": -1.052}, "r2SCAN": {"vacuum_step_hafnia_less_silica_eV": 0.569, "slab_gap_eV": 2.54, "highest_filled_state_shares": {"O": 0.91, "Si": 0.0, "Hf": 0.05, "Pb": 0.04, "Cs": 0.0}, "lowest_empty_state_shares": {"O": 0.36, "Si": 0.02, "Hf": 0.01, "Pb": 0.61, "Cs": 0.01}, "threshold_shift_V": -1.342, "largest_force_left_eV_per_angstrom": 0.068, "dopants": {"Cs": {"effective_coordination_number": 6.94, "oxygen_bond_angstrom": 3.09, "share_of_its_oxygens_on_Si": 0.33, "share_of_its_oxygens_on_Hf": 0.73}, "Pb": {"effective_coordination_number": 2.98, "oxygen_bond_angstrom": 2.297, "share_of_its_oxygens_on_Si": 0.53, "share_of_its_oxygens_on_Hf": 0.59}}, "Si_O_Si_bridges": 42, "oxygens_on_one_Si": 12, "O_O_bonds": 0}, "structure_from_the_learned_potentials": {"cell_angstrom": [10.5, 10.5, 30.0], "elements": "O O O O O O Si O O O O Si O Si O O O O O O Si Si O O O Si O O Si Si O O Si O O O Si Si O O O Si O Si O Si O O O O O Si Si Si O O Si Si O Si O Si O Si O O O Si O O O Si O O O Hf O O O Hf Hf Hf O O O Hf Hf O O O O O O O O O O O Hf O O Hf O Hf O Hf O O Hf Hf O O Hf O O Hf Hf Hf O O O O O Hf Hf Hf O O O O O O Hf O O O Hf Hf O O Hf Hf O O Pb Pb Pb Cs O O Cs O O Pb O O Pb O Pb", "tags": "100011010110110101000100011010111101001101001011100110001101101100100010121122221211212212122221111112212112212121122112222121111212211211122212111111111111111", "positions_angstrom": [[1.051, 5.864, 13.8], [0.661, 9.747, 8.239], [6.392, 0.08, 5.975], [7.056, 6.276, 7.864], [9.912, 2.403, 11.889], [6.592, 4.794, 9.958], [3.548, 4.322, 8.486], [3.54, 9.855, 12.327], [1.014, 5.761, 5.616], [1.541, 9.325, 10.681], [4.527, 6.091, 16.17], [2.032, 4.522, 5.915], [3.124, 7.284, 11.444], [6.663, 8.834, 9.987], [0.21, 8.219, 6.121], [8.791, 2.124, 9.546], [8.786, 9.761, 6.964], [1.063, 6.283, 10.28], [6.623, 9.384, 8.389], [3.448, 2.837, 9.134], [7.683, 5.137, 8.795], [4.569, 7.738, 15.921], [4.848, 4.446, 7.517], [6.923, 8.059, 6.039], [3.56, 4.6, 5.264], [10.446, 5.532, 9.401], [3.554, 5.43, 9.638], [0.083, 6.417, 8.028], [1.497, 10.384, 9.471], [8.781, 2.547, 7.989], [8.182, 8.544, 10.662], [2.32, 4.66, 11.8], [2.521, 8.749, 11.86], [4.959, 7.599, 14.27], [0.452, 0.403, 5.861], [3.387, 4.539, 14.124], [10.4, 6.648, 6.418], [6.131, 1.59, 6.542], [0.223, 3.916, 9.681], [9.894, 7.191, 12.293], [1.228, 3.154, 5.466], [1.976, 4.538, 13.374], [7.602, 1.926, 7.101], [0.953, 1.858, 6.427], [8.356, 9.002, 16.264], [5.069, 4.354, 5.91], [8.879, 5.743, 9.768], [5.999, 9.872, 10.991], [5.195, 5.343, 12.068], [2.431, 1.623, 7.037], [10.278, 2.245, 7.482], [10.228, 2.468, 10.331], [6.225, 6.022, 11.045], [3.51, 1.493, 8.229], [5.62, 2.829, 5.59], [5.017, 1.381, 7.695], [9.034, 9.113, 14.809], [8.399, 7.776, 12.087], [8.871, 6.285, 5.931], [2.541, 5.921, 10.804], [0.826, 1.288, 9.974], [7.275, 6.494, 6.273], [8.092, 8.663, 13.45], [0.452, 7.352, 13.516], [2.263, 4.556, 7.527], [8.531, 4.134, 7.857], [5.925, 7.349, 10.149], [10.399, 9.663, 6.794], [6.222, 5.468, 5.518], [3.064, 0.186, 9.038], [1.551, 8.44, 13.133], [7.186, 9.444, 6.854], [0.419, 1.293, 21.07], [4.03, 10.257, 24.724], [7.63, 6.142, 16.766], [9.429, 7.498, 20.505], [9.266, 2.61, 22.723], [7.526, 7.817, 24.679], [7.532, 10.259, 24.727], [5.777, 3.858, 24.307], [5.607, 7.381, 20.467], [7.528, 1.199, 23.202], [3.144, 8.376, 16.18], [4.225, 1.383, 21.045], [4.027, 2.564, 24.674], [0.666, 2.46, 19.416], [4.032, 6.444, 23.201], [9.279, 0.08, 22.913], [4.333, 9.096, 20.981], [4.026, 5.007, 24.732], [9.209, 6.719, 18.665], [2.272, 2.604, 22.721], [0.532, 5.004, 24.736], [9.274, 7.858, 22.721], [5.781, 0.081, 22.909], [7.524, 3.666, 17.733], [2.381, 3.62, 20.075], [4.516, 3.679, 18.009], [2.224, 5.717, 20.13], [1.971, 2.314, 17.895], [0.24, 9.119, 20.864], [5.781, 9.109, 24.299], [5.775, 2.607, 22.719], [7.435, 7.941, 17.764], [7.527, 5.008, 24.736], [9.352, 0.118, 20.459], [4.024, 6.208, 21.004], [0.522, 2.562, 24.677], [9.276, 3.858, 24.311], [5.663, 0.075, 20.464], [5.78, 5.328, 22.917], [10.063, 4.031, 19.194], [7.529, 6.447, 23.207], [7.506, 0.727, 21.059], [9.462, 1.308, 18.861], [2.283, 9.106, 24.299], [0.533, 6.441, 23.204], [9.115, 4.951, 17.687], [1.835, 5.759, 18.177], [2.288, 7.853, 22.715], [7.521, 2.565, 24.679], [4.036, 7.814, 24.672], [9.28, 5.332, 22.924], [3.658, 2.16, 19.177], [4.029, 1.195, 23.199], [2.324, 9.43, 20.734], [2.366, 7.831, 19.593], [10.178, 4.42, 16.152], [7.532, 6.826, 21.064], [0.537, 7.812, 24.671], [0.511, 6.299, 21.036], [2.28, 5.326, 22.914], [9.28, 9.11, 24.304], [1.055, 3.311, 13.847], [9.618, 0.072, 14.478], [0.53, 10.253, 24.73], [5.92, 4.919, 17.206], [5.077, 5.523, 14.102], [7.402, 6.481, 12.11], [2.277, 0.078, 22.91], [0.528, 1.194, 23.204], [2.278, 3.857, 24.307], [5.542, 1.214, 18.816], [5.782, 7.856, 22.715], [5.506, 9.718, 13.234], [2.303, 4.183, 16.662], [1.442, 7.979, 17.511], [5.808, 2.236, 11.161], [8.692, 9.055, 19.353], [2.472, 0.394, 19.439], [7.278, 3.821, 20.641], [6.23, 8.92, 19.327], [6.012, 6.337, 18.756], [0.699, 1.0, 13.172], [6.198, 4.373, 15.158], [10.172, 7.885, 14.818], [9.452, 4.252, 14.137], [5.8, 8.407, 16.681], [7.515, 1.408, 17.49]]}, "structure_after_r2SCAN": {"cell_angstrom": [10.5, 10.5, 30.0], "elements": "O O O O O O Si O O O O Si O Si O O O O O O Si Si O O O Si O O Si Si O O Si O O O Si Si O O O Si O Si O Si O O O O O Si Si Si O O Si Si O Si O Si O Si O O O Si O O O Si O O O Hf O O O Hf Hf Hf O O O Hf Hf O O O O O O O O O O O Hf O O Hf O Hf O Hf O O Hf Hf O O Hf O O Hf Hf Hf O O O O O Hf Hf Hf O O O O O O Hf O O O Hf Hf O O Hf Hf O O Pb Pb Pb Cs O O Cs O O Pb O O Pb O Pb", "tags": "100011010110110101000100011010111101001101001011100110001101101100100010121122221211212212122221111112212112212121122112222121111212211211122212111111111111111", "positions_angstrom": [[0.969, 5.978, 13.705], [0.661, 9.747, 8.239], [6.392, 0.08, 5.975], [7.056, 6.276, 7.864], [9.969, 2.414, 11.878], [6.577, 4.847, 9.958], [3.548, 4.322, 8.486], [3.517, 9.95, 12.265], [1.014, 5.761, 5.616], [1.5, 9.362, 10.681], [4.469, 6.385, 16.059], [2.032, 4.522, 5.915], [3.101, 7.346, 11.425], [6.614, 8.908, 9.988], [0.21, 8.219, 6.121], [8.803, 2.137, 9.546], [8.786, 9.761, 6.964], [1.05, 6.33, 10.275], [6.623, 9.384, 8.389], [3.448, 2.837, 9.134], [7.683, 5.137, 8.795], [4.493, 8.03, 15.806], [4.848, 4.446, 7.517], [6.923, 8.059, 6.039], [3.56, 4.6, 5.264], [10.444, 5.552, 9.411], [3.531, 5.453, 9.616], [0.083, 6.417, 8.028], [1.492, 10.404, 9.466], [8.781, 2.547, 7.989], [8.127, 8.634, 10.64], [2.292, 4.709, 11.777], [2.507, 8.816, 11.852], [4.9, 7.856, 14.149], [0.452, 0.403, 5.861], [3.34, 4.743, 14.084], [10.4, 6.648, 6.418], [6.131, 1.59, 6.542], [0.228, 3.941, 9.673], [9.854, 7.358, 12.24], [1.228, 3.154, 5.466], [1.924, 4.66, 13.353], [7.602, 1.926, 7.101], [0.953, 1.858, 6.427], [8.301, 9.269, 16.176], [5.069, 4.354, 5.91], [8.874, 5.75, 9.765], [5.944, 9.979, 10.948], [5.132, 5.461, 12.019], [2.431, 1.623, 7.037], [10.278, 2.245, 7.482], [10.248, 2.486, 10.322], [6.195, 6.102, 11.018], [3.51, 1.493, 8.229], [5.62, 2.829, 5.59], [5.017, 1.381, 7.695], [8.983, 9.277, 14.73], [8.342, 7.886, 12.068], [8.871, 6.285, 5.931], [2.534, 5.972, 10.792], [0.847, 1.329, 9.914], [7.275, 6.494, 6.273], [8.004, 8.776, 13.412], [0.395, 7.482, 13.479], [2.263, 4.556, 7.527], [8.531, 4.134, 7.857], [5.882, 7.422, 10.124], [10.399, 9.663, 6.794], [6.222, 5.468, 5.518], [3.064, 0.186, 9.038], [1.542, 8.531, 13.132], [7.186, 9.444, 6.854], [0.324, 1.608, 20.914], [3.929, 10.572, 24.575], [7.529, 6.436, 16.639], [9.33, 7.817, 20.378], [9.165, 2.926, 22.573], [7.425, 8.132, 24.529], [7.431, 10.575, 24.578], [5.676, 4.173, 24.157], [5.501, 7.702, 20.355], [7.428, 1.515, 23.052], [3.06, 8.66, 16.033], [4.12, 1.696, 20.89], [3.926, 2.879, 24.524], [0.558, 2.778, 19.269], [3.931, 6.76, 23.052], [9.178, 0.396, 22.764], [4.234, 9.416, 20.856], [3.926, 5.323, 24.583], [9.115, 7.04, 18.526], [2.171, 2.919, 22.572], [0.431, 5.319, 24.587], [9.173, 8.173, 22.572], [5.68, 0.396, 22.76], [7.44, 3.966, 17.623], [2.28, 3.936, 19.907], [4.404, 3.982, 17.869], [2.12, 6.036, 20.022], [1.847, 2.605, 17.745], [0.148, 9.433, 20.703], [5.681, 9.424, 24.15], [5.674, 2.923, 22.569], [7.343, 8.231, 17.677], [7.426, 5.324, 24.587], [9.253, 0.433, 20.326], [3.932, 6.513, 20.862], [0.421, 2.877, 24.528], [9.175, 4.174, 24.162], [5.567, 0.391, 20.327], [5.68, 5.644, 22.768], [9.956, 4.346, 19.058], [7.428, 6.763, 23.057], [7.406, 1.052, 20.9], [9.364, 1.611, 18.715], [2.182, 9.421, 24.15], [0.432, 6.757, 23.055], [9.022, 5.269, 17.555], [1.709, 6.104, 18.072], [2.187, 8.168, 22.565], [7.421, 2.881, 24.53], [3.935, 8.13, 24.523], [9.179, 5.647, 22.775], [3.541, 2.443, 19.04], [3.928, 1.51, 23.05], [2.23, 9.746, 20.625], [2.292, 8.143, 19.484], [10.076, 4.712, 16.02], [7.433, 7.137, 20.915], [0.436, 8.127, 24.522], [0.402, 6.605, 20.89], [2.18, 5.641, 22.765], [9.179, 9.426, 24.155], [1.022, 3.43, 13.842], [9.595, 0.2, 14.306], [0.429, 10.568, 24.581], [5.836, 5.204, 17.127], [5.015, 5.755, 14.05], [7.376, 6.563, 12.079], [2.176, 0.393, 22.761], [0.427, 1.509, 23.054], [2.177, 4.173, 24.158], [5.449, 1.521, 18.67], [5.681, 8.172, 22.565], [5.474, 9.899, 13.221], [2.233, 4.515, 16.602], [1.363, 8.34, 17.425], [5.73, 2.37, 11.285], [8.576, 9.368, 19.238], [2.391, 0.672, 19.283], [7.205, 4.138, 20.527], [6.126, 9.228, 19.208], [5.923, 6.641, 18.633], [0.796, 1.103, 13.209], [6.126, 4.6, 15.074], [10.098, 8.029, 14.764], [9.374, 4.333, 14.049], [5.722, 8.718, 16.548], [7.412, 1.697, 17.377]]}, "run_times": ["melt and quench of 2 cells with the learned potential PET-MAD, 64 runs (159 atoms): 3,173 to 6,071 s each on 4 vCPUs (AMD EPYC).", "r²SCAN relaxation, 127 runs (159 atoms): 117 to 1,198 s each on 16 vCPUs (AMD EPYC, Intel Xeon).", "HSE06 single point, 4 runs (159 atoms): 474 to 796 s each on 16 vCPUs (AMD EPYC, Intel Xeon)."]}